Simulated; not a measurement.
{"formula": "OsBe3", "space_group": "I4/mmm", "property": "refractive index and optical absorption", "method": {"name": "r²SCAN by independent particles, moved to HSE06's gap, without excitons, local fields, phonons or spin–orbit coupling", "program": "dft", "known_error": "In our tests on 54 crystals with direct gaps over 1.2 eV, it missed the refractive index measured below the gap by 3% on average, while Abbe numbers were about a quarter too high, and absorption near the edge was often only half the measured."}, "notes": ["The onsets share the error of HSE06's gap. In our tests on 13 compounds of Ru, Rh or Os without moments, to which it gave under 2.3 eV, HSE06's gap was always wider than the measured one, by 0.35 eV on average.", "Coordinates of k are in the reciprocal axes of the conventional cell.", "The remaining notes are on the crystal's structure and ground state.", "In an intermetallic compound, boride, carbide or silicide of a transition metal, the gap in r²SCAN can be too wide as well as too narrow."], "caution": "Some of these results are doubtful; see the notes after them.", "values": {"refractive_index_at_long_wavelengths": 4.03, "electronic_permittivity": 16.2, "refractive_index_at_589_nm": 5.18, "refractive_index_at_589_nm_by_polarisation": {"across c": 4.76, "along c": 5.99}, "birefringence_at_long_wavelengths": 0.378, "birefringence_at_589_nm": 1.233, "abbe_number": null, "onset_of_direct_absorption_at_1_per_μm_eV": 1.84, "onset_above_band_gap_eV": 1.3, "onset_of_direct_absorption_at_10_per_μm_eV": 1.91, "direct_absorption_at_589_nm_per_μm": 20, "efficiency_of_an_ideal_solar_cell_0.5_μm_thick_by_direct_absorption_percent": 4.1}, "structure": {"cell": {"a": 3.175, "c": 7.505}, "sites": [["Os", "2a", 0, 0, 0], ["Be", "2b", 0, 0, 0.5], ["Be", "4d", 0, 0.5, 0.25]], "relaxed_in": "r²SCAN", "starting_structure": "a calculated one, made by putting other elements into a structure from the Materials Project or the Crystallography Open Database and relaxing it with the learned potential PET-OMat"}, "ground_state": {"method": "r²SCAN", "program": "dft", "energy_above_hull_meV_per_atom": 8, "magnetic_order": "none"}, "notes_on_the_results": {"notes": ["Every transition is moved up by 0.69 eV, which makes the least direct gap 1.84 eV, as in HSE06. The band gap in HSE06 is 0.53 eV, and without phonons nothing is absorbed between the two.", "The transition across r²SCAN's least direct gap, at a point near k = (0.5, 0.2, 0.5), is allowed: its Kane energy 2|p|²/m is 2.12 eV, as a mean over polarisations (3.0 across c and 0.29 along c).", "The polarisations' onsets lie close together: their spread, from where one reaches 1 per μm to where all do, is 0.03 eV.", "Up to 9 eV, the mean ε₂, smoothed by 0.1 eV, has peaks of 17 at 2.7 eV and 20 at 4.5 eV.", "Light of 589 nm lies above the direct gap, so the index there is the real part of a complex one, which we haven't tested and which can change fast with the wavelength. The mean index doesn't rise from 656 nm to 486, where it is 5.29 and 4.75, so it has no Abbe number.", "Sunlight (AM1.5G) offers 65.6 mA/cm² above the band gap of 0.53 eV, of which a film 500 nm thick on a mirror, with no reflection at its front, absorbs 18.6 by direct transitions. With only the radiative loss of a perfect absorber with that gap, a film's efficiency would be 4.1%. With so indirect a gap a real film also absorbs with a phonon's help, as silicon does, and could be far more efficient.", "Spin–orbit coupling, which is left out, narrows the least direct gap by 0.12 eV, and may move the onsets by as much.", "The remaining notes are on the crystal's structure and ground state.", "The crystal lies 8 meV per atom above another structure of this formula, one from our own calculations in space group Pmmn."]}, "run_times": {"this_property": ["HSE06 single point with band energies (4 atoms, 432 k-points, bands at 5 k-points): 6 s on 16 vCPUs (AMD EPYC).", "r²SCAN single point with independent-particle optics (4 atoms, 864 k-points, 27 bands, k·p interpolation between the k-points): 11 s on 4 vCPUs (AMD EPYC).", "r²SCAN single point with independent-particle optics (4 atoms, 864 k-points, 1 k-point for the optics, 11 empty bands): 3 s on 4 vCPUs (AMD EPYC).", "Together these used 2.5 vCPU-minutes."]}}